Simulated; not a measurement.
{"formula": "AgInZrS4", "space_group": "Imma", "property": "lattice thermal conductivity", "of": {"temperature_K": 300}, "method": {"name": "the phonons' Boltzmann equation with three-phonon, four-phonon and isotope scattering, and wave-like tunnelling between branches, on forces from r²SCAN", "program": "The DFT code, phono3py 4.13 and FourPhonon 1.3, with our own scripts for the force constants", "known_error": "In our test of r²SCAN near 300 K on 7 crystals with such strongly damped phonons, it was typically a factor of 1.4 from the measured value, and mostly too low."}, "notes": ["The crystal is taken as perfectly ordered, and any mixing of its elements on one kind of site, as in a solid solution, would usually lower the conductivity, and greatly if their masses differ widely.", "The conductivity is a mean over directions, for the perfect lattice as it is at 0 K, whether or not that survives to this temperature.", "The force constants were fitted to the forces in 100 randomly displaced supercells, with Born charges found by perturbation theory with r²SCAN.", "The strongest bonds set the cubic forces' share, which says little of a loosely held atom.", "The carriers' medians are weighted by the heat that each mode carries, and that of the free path needn't be the product of the other two. These medians follow whichever modes still carry the heat, so more scattering can raise them.", "Branches are counted from the lowest at each wavevector.", "The phonons' mesh has 490 wavevectors, and a listed mode's share of the heat is that of all its equivalent wavevectors together. The modes nearest Γ also stand for the longer waves that the mesh misses, so their shares, and those of the lowest frequencies, depend on the mesh. The four-phonon rates are sampled at random, so the lifetime and share of a mode that is scattered mostly that way can be far off.", "Tunnelling between branches is in the conductivity, and is left out of the shares of the heat and of the medians.", "An element's sites are numbered in the order in which the structure lists them.", "Wavevectors q are in the reciprocal axes of the conventional cell.", "The remaining notes are on the crystal's structure and ground state.", "r²SCAN puts Cu's and Ag's filled d levels too high, so such a compound's gap is typically 0.6 to 1.1 eV too narrow, and can close."], "caution": "Some of these results are doubtful; see the notes after them.", "values": {"conductivity_W_per_m_K": 1.3, "conductivity_by_axis_W_per_m_K": {"a": 1.6, "b": 1.1, "c": 1.2}, "isotopically_pure_conductivity_W_per_m_K": 1.3, "conductivity_in_100_nm_grains_W_per_m_K": 1.0, "conductivity_by_axis_within_one_100_nm_grain_W_per_m_K": {"a": 1.3, "b": 0.88, "c": 0.9}, "frequency_below_which_heat_is_carried_in_100_nm_grains_cm-1": {"50%": 40, "90%": 177}, "percent_of_heat_by_the_lowest_three_branches_in_100_nm_grains": 52, "lattice_thermal_diffusivity_mm2_per_s": 0.77, "isochoric_heat_capacity_MJ_per_m3_K": 1.69, "heat_carriers": {"median_free_path_nm": 17, "median_speed_km_per_s": 2.0, "median_lifetime_ps": 8.5, "percent_of_heat_capacity_that_carries_half_the_heat": 0.71}, "frequency_below_which_heat_is_carried_cm-1": {"50%": 33, "90%": 139}, "percent_of_heat_by_frequency_cm-1": {"0 to 25": 32, "25 to 50": 37, "50 to 75": 6, "75 to 100": 9, "100 to 125": 5, "125 to 150": 2, "150 to 175": 2, "175 to 200": 2, "200 to 225": 1, "over 225": 4}, "percent_of_heat_by_branch": {"1": 24, "2": 32, "3": 6, "4": 7, "5": 1, "6": 1, "7 to 42": 29}, "modes_that_carry_the_most_heat": [{"branch": 2, "at": "q = (1/7, 0, 0)", "equivalent_wavevectors": 2, "frequency_cm-1": 16, "speed_km_per_s": 2.4, "lifetime_ps": 95, "percent_of_heat": 5.2}, {"branch": 1, "at": "q = (0, 0, 1/5)", "equivalent_wavevectors": 2, "frequency_cm-1": 14, "speed_km_per_s": 2.2, "lifetime_ps": 80, "percent_of_heat": 3.5}, {"branch": 2, "at": "q = (0, 0, 1/5)", "equivalent_wavevectors": 2, "frequency_cm-1": 15, "speed_km_per_s": 2.3, "lifetime_ps": 72, "percent_of_heat": 3.4}, {"branch": 2, "at": "q = (1/7, 1/7, 1/5)", "equivalent_wavevectors": 8, "frequency_cm-1": 27, "speed_km_per_s": 2.2, "lifetime_ps": 23, "percent_of_heat": 3.0}, {"branch": 1, "at": "q = (1/7, 0, 1/5)", "equivalent_wavevectors": 4, "frequency_cm-1": 17, "speed_km_per_s": 2.0, "lifetime_ps": 39, "percent_of_heat": 2.5}, {"branch": 4, "at": "q = (1/7, 0, 1/5)", "equivalent_wavevectors": 4, "frequency_cm-1": 40, "speed_km_per_s": 3.8, "lifetime_ps": 10, "percent_of_heat": 2.4}, {"branch": 2, "at": "q = (0, 1/7, 0)", "equivalent_wavevectors": 2, "frequency_cm-1": 15, "speed_km_per_s": 2.4, "lifetime_ps": 43, "percent_of_heat": 2.3}, {"branch": 1, "at": "q = (1/7, 1/7, 0)", "equivalent_wavevectors": 4, "frequency_cm-1": 21, "speed_km_per_s": 2.1, "lifetime_ps": 32, "percent_of_heat": 2.2}], "heat_capacity_weighted_anharmonic_linewidth_percent_of_frequency": 6.2, "cubic_forces_at_classical_thermal_displacements_percent_of_harmonic": 22, "four_phonon_percent_of_heat_carrying_phonons_scattering": 17, "tunnelling_percent_of_conductivity": 20}, "structure": {"cell": {"a": 7.541, "b": 7.606, "c": 11.089}, "sites": [["Ag", "4e", 0, 0.25, 0.621], ["In", "4a", 0, 0, 0], ["Zr", "4c", 0.25, 0.25, 0.25], ["S", "8h", 0, 0.0195, 0.2469], ["S", "8i", 0.2334, 0.25, 0.0151]], "relaxed_in": "r²SCAN", "starting_structure": "a calculated one from the Alexandria database"}, "ground_state": {"method": "r²SCAN", "program": "dft", "energy_above_hull_meV_per_atom": 17, "magnetic_order": "none"}, "notes_on_the_results": {"notes": ["The conductivity would be 24% higher without four-phonon scattering, and unchanged in the relaxation-time approximation.", "Our own correction for the longest sound waves, which phono3py's mesh samples poorly, gives 13% of the conductivity.", "The grains' walls are taken to scatter every phonon. The conductivity in grains includes 0.27 W/(m K) of tunnelling, which was calculated again with the walls' scattering added to the modes' widths. The values by axis within one grain include tunnelling.", "Tunnelling isn't calculated again for the mean values without four-phonon scattering and with one isotope of each element, but is held at 0.26 W/(m K).", "By the fitted force constants, the lowest optical mode at Γ is 33 cm⁻¹, with 77% of its kinetic energy on In and 14% on Zr; and the lowest mode of the waves that double the cell, at q = (0, 1/2, 1/2), is 26 cm⁻¹, with 29% of its kinetic energy on In, 27% on Zr, 23% on Ag and 21% on S (13% on S1). Under 40 cm⁻¹ the fit can be off by tens of cm⁻¹, and can hide a weak instability. A mode can be low because its atoms are heavy, so these shares needn't show which atom is held most loosely.", "At 300 K its phonons are strongly damped. Heat then also shifts their frequencies, which is left out, and can change the value by a third or more.", "A separate calculation of its harmonic spectrum, by frozen waves, found no imaginary mode at its own wavevectors."]}, "run_times": {"this_property": ["Drawing of randomly displaced supercells: 2 s on 4 vCPUs (Intel Xeon).", "r²SCAN single point, 104 runs: from 11 s (42 atoms, 9 k-points) to 66 s (70 atoms, 12 k-points) on 16 vCPUs (Intel Xeon), summing to 43 min.", "r²SCAN DFPT permittivity and Born charges with their ground state (14 atoms, 72 k-points, 6×6×6 k-mesh for the density and further k-points of its own for the field's response): 3.1 min on 16 vCPUs (Intel Xeon).", "phono3py and FourPhonon, phonon Boltzmann transport with three-phonon scattering and randomly sampled four-phonon processes, after a fit of force constants to given forces (14 atoms, 490 three-phonon q-points): 3.9 min on 16 vCPUs (AMD EPYC).", "Together these used 13 vCPU-hours."]}}